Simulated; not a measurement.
{"film": "amorphous In–Zn oxide (In:Zn = 1:2)", "defect": "one H in an oxygen vacancy", "method": "Plane-wave PAW DFT in VASP 6.6.1, with the potentials In_d, Ga_d_GW, Zn, O and H, at 450 eV, in a periodic amorphous cell of about 72 metal atoms, made self-consistent at the one k-point (¼, ¼, ¼). Each run begins with a rough one in PBEsol, which in a charged cell gives a BRMIX warning, as it starts from neutral atoms. Every run is a single point at a structure that r²SCAN relaxed in our DFT code, in a cell that a learned potential had quenched. A defect's structure is a minimum from a search about one site. It needn't be the lowest there, nor its charge the stable one. The cell has one defect for about 100 O, and a uniform background cancels any charge. Its O are matched to the perfect film's by the least movement, which also names any vacant site, and a distance from the defect is from the nearest of that site and its H. r²SCAN and LAK are meta-GGAs, and HSE06 is a screened hybrid. A shift is a core electron's binding energy, as XPS sees it, less its element's mean in the perfect cell. An initial-state shift has no hole, and is that of the depth of r²SCAN's 1s level, for the metals too. A shift with the hole comes from the cost in total energy of taking an electron from one atom's O 1s, In 3d, Ga 2p or Zn 2p shell and out of the cell, while the valence electrons relax, without spin, and the atoms and the other core electrons are held. That cost less the 1s level's depth is set against its mean over eight O, or two atoms of that metal, drawn at random from the perfect cell, and the difference is added to the initial-state shift. A defect's cell is aligned with the perfect one on the levels of the half of the atoms that lie furthest from the defect. The atoms described are any hydroxyl's O, the nearest metal to any H on metal and, where electrons are trapped, the nearby metal or pair of metals whose spheres gain most s electrons in r²SCAN. Beside an H, those must also match the metals that hold the electrons in our DFT code. If that leaves no O or no metal, the most changed one is added, which is that within 4 Å whose 1s level the defect moves most, up or down. In, Ga and Zn count as bonded to O within 2.65, 2.35 and 2.5 Å, and to H within 2.45, 2.2 and 2.25, and H to O within 1.3.", "film's_making": "The film is modelled by 7 cubic, periodic and stoichiometric cells of 156 atoms, with no surface and no hydrogen of their own. A learned potential cooled each from a melt, at 10 K/ps from 1,900 to 700 K, at no pressure. 1 more of this film's cells was dropped for beginning to crystallise. r²SCAN relaxed the cells to zero pressure, though a cube keeps a shear stress of about 1 GPa, and aged them: it put a vacancy (neutral, and +2) or a proton at each O, or a hydride beside each metal atom, relaxed, undid that and relaxed again, and kept any form that was over 0.04 eV lower with no O–O or metal–metal bond. A wider search can still find lower ones. A sputtered or ALD film isn't made so, and its structure may differ.", "known_errors": "An initial-state shift can have the wrong sign beside a defect: in our first 450 or so defects, r²SCAN's hole added 0.4 to 1.0 eV at a hydroxyl, and took 0.3 to 1.0 eV from a metal with trapped electrons, 0.2 ± 0.1 from a hydride's metal and 0.1 ± 0.2 from an O beside a vacancy. Beside a charged defect that was alone, with no free carriers, the shifts would be roughly 0.2 eV higher for each positive charge and lower for each negative one, which can be 100% of them, and that isn't added. The few drawn atoms leave the zero of the shifts with a hole unsure by about 0.04 eV, or 8% of a shift of 0.5 eV. In five defects' cells, a cutoff of 600 eV or four k-points moved r²SCAN's shifts by at most 0.01 eV, or 2% of their mean size. Between gases, such shifts were within about 5% of those of PySCF with all electrons, though each metal had only two or three gases. No larger cell was tried, and no second code has repeated a film.", "lab_check": "Against hydroxyls' measured O 1s shifts in eight crystalline hydroxides and oxyhydroxides, r²SCAN's were 14% (0.16 eV) off on average, mostly too small, which passes our bar of 25%. LAK's and HSE06's were 12% off. In amorphous InGaZnO₄, ZnGa₂O₄ and ZnAl₂O₄, seven separations of O 1s from a metal's line, less the same in that metal's own oxide, were 92% (0.23 eV) off in r²SCAN, which misses that bar, though the sources themselves scatter by 0.1 to 0.3 eV. The shifts of metal–metal bonds in GaSe and InSe had the right sign and were 33% too small, but are too few for a test. No shift at a vacancy or a hydride was checked.", "series": "XPS shifts: single H atoms in oxygen vacancies in amorphous In–Zn oxide (In:Zn = 1:2)", "cell": {"name": "cell 5, site 74", "atoms_with_no_defect": "In24 Zn48 O84", "side_Å": 12.48, "film's_density_g/cm³": 6.17}, "charge": "+1", "hydrogen_is": "H on metal", "metals_about_the_vacant_site_in_the_perfect_film": "InZn3", "atoms_within_4_Å_of_the_defect_or_described_below,_by_their_numbers_in_this_cell,_xyz_in_Å": "the vacant site: 0.13 0.55 0.20; H 155: 0.00 0.00 0.00; Zn 45: 1.61 -0.05 -0.46; In 5: -1.32 0.83 -1.04; O 99: -0.40 2.35 0.60; Zn 62: -0.25 -1.06 1.64; O 140: 1.91 -1.03 1.28; O 146: -1.28 -0.95 -2.13; O 75: 1.46 -1.79 -1.34; O 153: -1.48 0.34 2.39; Zn 70: 0.90 2.50 1.96; Zn 31: -0.37 -2.54 -1.23; O 91: -0.88 -2.71 0.65; O 147: 3.00 1.16 -0.88; In 12: -2.23 2.24 1.70; O 137: -3.06 1.33 -0.05; O 148: -1.00 2.51 -2.22; O 112: 1.28 1.26 3.38; Zn 47: 2.47 -2.57 0.14; In 1: -0.62 4.04 -0.71; In 8: 2.89 0.24 2.61; O 128: 2.35 3.44 1.10; Zn 26: 2.69 3.25 -0.80; O 121: -3.44 -1.73 -0.23; O 74: 0.31 -2.28 3.13", "atoms": [{"line": "O 1s of atom 140", "is": "the most changed O within 4 Å", "neighbours_(and_how_many_O_each_metal_has)": "Zn at 1.99 Å (4 O), Zn at 2.02 Å (3 O), In at 2.08 Å (4 O), Zn at 2.20 Å (4 O)", "from_the_defect_Å": 2.52, "in_the_perfect_film": "Zn at 1.94 Å (4 O), Zn at 2.06 Å (4 O), In at 2.08 Å (4 O), Zn at 2.35 Å (5 O)", "moved_from_there_Å": 0.18, "initial-state_shift_in_r²SCAN_eV": 0.39, "of_which_the_change_from_the_perfect_film_eV": 0.42, "shift_with_the_hole_eV": {"r²SCAN": 0.34, "LAK": 0.34, "HSE06": 0.38}}, {"line": "Zn 2p of atom 45", "is": "the nearest metal to an H on metal", "neighbours": "O at 1.89, 1.96 and 2.02 Å; H at 1.68 Å; nearest metal Zn at 2.73 Å", "from_the_defect_Å": 1.68, "in_the_perfect_film": "O at 1.90, 1.92, 1.94 and 2.06 Å; nearest metal Zn at 2.66 Å", "moved_from_there_Å": 0.19, "initial-state_shift_in_r²SCAN_eV": 1.03, "of_which_the_change_from_the_perfect_film_eV": 0.89, "shift_with_the_hole_eV": {"r²SCAN": 0.64, "LAK": 0.61, "HSE06": 0.67}}], "other_atoms_within_4_Å": {"columns": "the atom (and its neighbours), its distance from the defect in Å, its initial-state shift in r²SCAN, and the change in that from the perfect film, in eV", "rows": ["In 5 (4 O and 1 H, was 4 O) 1.87 0.65 0.27", "O 99 (In3Zn, was In2Zn2) 1.91 0.12 0.25", "Zn 62 (4 O and 1 H, was 5 O) 1.97 0.53 0.38", "O 146 (InZn3) 2.66 0.28 -0.19", "O 75 (Zn4) 2.68 0.18 -0.01", "O 153 (InZn3) 2.72 0.28 0.33", "Zn 70 (4 O) 2.74 0.13 0.11", "Zn 31 (4 O) 2.85 0.19 0.04", "O 91 (In2Zn2) 2.92 -0.03 0.06", "O 147 (Zn4) 3.13 0.65 0.17", "In 12 (5 O) 3.26 0.34 0.19", "O 137 (In3Zn) 3.29 0.20 -0.02", "O 148 (In4) 3.31 0.13 -0.09", "O 112 (In2Zn2) 3.45 0.45 0.08", "Zn 47 (4 O) 3.57 0.20 0.20", "In 1 (6 O) 3.67 -0.32 -0.12", "In 8 (4 O) 3.68 0.23 0.08", "O 128 (Zn4) 3.75 -0.23 0.03", "Zn 26 (4 O) 3.85 -0.20 0.08", "O 121 (In2Zn) 3.85 -0.85 -0.14", "O 74 (In2Zn2) 3.89 0.23 0.12"]}, "initial-state_shifts_in_r²SCAN_of_the_cell's_83_O": {"mean_change_from_the_perfect_film_of_the_13_within_4_Å_eV": 0.08, "greatest_eV": {"here": 0.77, "at_the_same_sites_in_the_perfect_film": 0.74}, "number_over_+0.8_eV": {"here": 0, "at_the_same_sites_in_the_perfect_film": 0}}, "rough_addition_to_the_shifts_beside_the_defect_if_it_were_alone,_with_no_background_or_free_carriers,_as_a_point_charge_in_the_film's_calculated_static_permittivity_eV": 0.19, "mean_seconds_for_one_hole_on_16_vCPUs,_with_the_last_two_starting_from_r²SCAN's_orbitals": {"the start in PBEsol": 210, "r²SCAN": 372, "LAK": 514, "HSE06": 2086}, "run_times": ["r²SCAN ground state, with core levels and field gradients, in VASP, 2 runs (156 atoms): 553 to 573 s each on 16 vCPUs (AMD EPYC, Intel Xeon).", "single points with a core hole in r²SCAN, then LAK, then HSE06, in VASP, 2 runs (156 atoms): 2,970 to 3,396 s each on 16 vCPUs (AMD EPYC).", "LAK ground state, with core levels and field gradients, in VASP (156 atoms): 633 s on 16 vCPUs (AMD EPYC).", "HSE06 ground state, with core levels and field gradients, in VASP (156 atoms): 1,755 s on 16 vCPUs (Intel Xeon)."]}